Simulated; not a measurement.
{"formula": "ZrSnSeS3", "space_group": "Pmn2_1", "property": "one free layer's structure and bands, and the energy to peel it off the crystal", "method": {"name": "r²SCAN+rVV10, with HSE06 for the gap that is marked so", "program": "dft", "known_error": "In our tests its exfoliation energies lay within the wide scatter of measurements for three crystals and 35% under the one measurement for a fourth, the gaps of 11 monolayers were on average a fifth narrower than tunnelling spectra give on a substrate (which itself narrows them), and the ionisation energies of three dichalcogenides were within 0.15 eV of the usual values on a substrate, so that with the narrow gaps their affinities came out 0.4 to 0.6 eV too large, while wide-gap BN's ionisation energy was 1.5 eV too small. Those tests were all without HSE06."}, "notes": ["The layer is polar, so its ionisation energies and affinities are for its lower face and then its upper one, by the heights in its structure.", "The layer's other figures leave out spin–orbit coupling.", "The shortest contact between the crystal's layers is Se–S.", "The layer was relaxed with about 14 Å of vacuum between its images, keeping its symmetry, and wasn't tested for distortions or unstable vibrations. Its cell is converged to about 0.3% by its stress, with any steps made between relaxations in fixed cells.", "The space group and the ground state are the bulk crystal's, as are the sizes of the errors in the later notes, though their warnings about the method hold for the layer too."], "caution": "Some of these results are doubtful; see the notes after them.", "structure": {"free_layer": {"layer_group_in_its_standard_setting": "pm11", "cell": {"a": 3.697, "b": 6.5, "gamma": 90.0}, "columns": ["element", "x", "y", "height_Å"], "atoms": [["Zr", 0.0, 0.0872, 0.205], ["Sn", 0.5, 0.5767, -0.006], ["Se", 0.0, 0.7494, -1.536], ["S", 0.5, 0.2347, -1.322], ["S", 0.0, 0.4283, 1.511], ["S", 0.5, 0.9117, 1.536]], "relaxed_in": "r²SCAN+rVV10"}, "bulk_crystal": {"cell": {"a": 3.697, "b": 6.5, "c": 12.033}, "sites": [["Zr", "2a", 0, 0.0896, 0], ["Sn", "2a", 0, 0.4218, 0.4836], ["Se", "2a", 0, 0.7507, 0.8563], ["S", "2a", 0, 0.0858, 0.611], ["S", "2a", 0, 0.4298, 0.1096], ["S", "2a", 0, 0.7633, 0.3734]], "relaxed_in": "r²SCAN+rVV10", "starting_structure": "a calculated one from the Open Quantum Materials Database"}}, "values": {"exfoliation_energy_meV_per_Å2": 16.5, "exfoliation_energy_meV_per_atom": 66, "layer_band_gap_eV": 0.45, "layer_gap_is_direct": false, "layer_least_direct_gap_eV": 1.15, "layer_valence_top_at": "Γ", "layer_conduction_bottom_at": "S", "layer_band_gap_hse06_eV": 0.88, "layer_band_gap_with_spin_orbit_eV": 0.4, "layer_ionisation_energy_eV": [6.66, 6.72], "layer_electron_affinity_eV": [6.21, 6.27], "layer_step_in_vacuum_level_eV": 0.06, "layer_magnetic_order": "none", "layer_thickness_between_outermost_nuclei_Å": 3.07, "layer_strain_when_freed_percent": 0.0, "layer_spacing_in_the_crystal_Å": 6.02, "shortest_contact_between_layers_Å": 3.67}, "ground_state": {"method": "r²SCAN+rVV10", "program": "dft", "energy_above_hull_meV_per_atom": 78, "magnetic_order": "none"}, "notes_on_the_results": {"notes": ["Where the edges lie is less sure than the gap, since other valleys may come close.", "In HSE06, by the DFT code, at the same positions and without spin–orbit coupling or a dipole correction, the layer's gap is 0.88 eV, indirect by 0.71 eV. The crystal's gap in HSE06 is 0.81 eV.", "In the DFT code's r²SCAN+rVV10, with no dipole correction, the layer's gap is 0.40 eV with spin–orbit coupling and 0.45 eV without.", "The remaining notes are on the crystal's structure and ground state.", "In r²SCAN+rVV10, a gap as narrow as this crystal's is often half the real one, or less."]}, "run_times": {"this_property": ["r²SCAN+rVV10 single point, 4 runs: from 12 s (6 atoms, 45 k-points, cell with vacuum) to 27 s (12 atoms, 135 k-points) on 4 vCPUs (AMD EPYC), summing to 74 s.", "r²SCAN+rVV10 single point, 6 runs (12 atoms, 135 k-points): 8 to 15 s each on 16 vCPUs (AMD EPYC), summing to 72 s.", "r²SCAN+rVV10 relaxation in a fixed cell, 3 runs (6 atoms, 45 k-points, cell with vacuum): from 9 s (5 steps) to 12 s (6 steps) on 16 vCPUs (AMD EPYC), summing to 31 s.", "r²SCAN+rVV10 single point with band energies, 2 runs (6 atoms, 45 k-points, bands at 108 k-points, cell with vacuum): 10 to 13 s each on 16 vCPUs (AMD EPYC).", "r²SCAN+rVV10 single point with band energies, 2 runs (6 atoms, 45 k-points, bands at 20 k-points, cell with vacuum): 19 to 20 s each on 4 vCPUs (AMD EPYC).", "HSE06 single point with band energies (6 atoms, 50 k-points, bands at 3 k-points): 24 s on 32 vCPUs (AMD EPYC).", "HSE06 single point with band energies (12 atoms, 64 k-points, bands at 2 k-points): 29 s on 16 vCPUs (AMD EPYC).", "r²SCAN+rVV10+SOC single point with band energies (6 atoms, 30 k-points, bands at 13 k-points): 13 s on 16 vCPUs (AMD EPYC).", "Together these used 65 vCPU-minutes."]}}